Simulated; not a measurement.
{"formula": "Ba2Ge", "space_group": "Pnma", "property": "effective masses", "method": {"name": "r²SCAN without spin–orbit coupling or phonons, as the bare bands' conductivity masses, averaged over each edge's carriers at 300 K", "program": "The DFT code and BoltzTraP2 26.3.1"}, "notes": ["A carrier's mass is the harmonic mean over directions.", "The distance to the next band is the least at one k-point, among the states within 0.1 eV of the edge."], "caution": "Some of these results are doubtful; see the notes after them.", "structure": {"cell": {"a": 8.485, "b": 5.443, "c": 10.143}, "sites": [["Ba", "4c", 0.0174, 0.25, 0.1717], ["Ba", "4c", 0.1466, 0.25, 0.5846], ["Ge", "4c", 0.2491, 0.25, 0.9017]], "relaxed_in": "r²SCAN", "starting_structure": "a measured one from the Crystallography Open Database"}, "values": {"electron_mass_mₑ": 0.34, "electron_masses_by_direction_mₑ": {"along b": 0.23, "along a": 0.31, "along c": 0.75}, "electron_density_of_states_mass_mₑ": 0.34, "effective_density_of_conduction_states_at_300_K_per_cm3": 4.9e+18, "conduction_bottom_at": "Γ", "distance_to_the_next_conduction_band_eV": 0.57, "hole_mass_mₑ": 0.47, "hole_masses_by_direction_mₑ": {"along b": 0.22, "along a": 1.1, "along c": 1.2}, "hole_density_of_states_mass_mₑ": 0.68, "effective_density_of_valence_states_at_300_K_per_cm3": 1.4e+19, "valence_top_at": "Γ", "distance_to_the_next_valence_band_eV": 0.19}, "ground_state": {"method": "r²SCAN", "program": "dft", "energy_above_hull_meV_per_atom": 0, "magnetic_order": "none"}, "notes_on_the_results": {"notes": ["The gap of these bands, 0.19 eV, is well under HSE06's with spin–orbit coupling, 0.32, so a light band's mass is probably too light.", "The remaining notes are on the crystal's structure and ground state.", "In r²SCAN, a gap as narrow as this crystal's is often half the real one, or less."], "on_the_method": {"known_error": "These bands' gap is far from HSE06's, which our tests don't cover, and a light band's mass can then be off by a factor of two or more."}}, "run_times": {"this_property": ["r²SCAN single point with band energies, 6 runs (12 atoms, 54 k-points): from 13 s (bands at 30 k-points) to 62 s (bands at 320 k-points) on 16 vCPUs, summing to 3.8 min.", "BoltzTraP2, band interpolation and Boltzmann transport (12 atoms, 5 bands, 497 irreducible k-points): 8 s on 4 vCPUs (Intel Xeon).", "Together these used 62 vCPU-minutes."]}}